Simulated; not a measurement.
{"formula": "Mg3(BO3)F3", "space_group": "P6_3/m", "property": "lattice thermal conductivity", "of": {"temperature_K": 600}, "method": {"name": "the phonons' Boltzmann equation with three-phonon, four-phonon and isotope scattering, and wave-like tunnelling between branches, on forces from r²SCAN", "program": "The DFT code, phono3py 4.13 and FourPhonon 1.3, with our own scripts for the force constants", "known_error": "In our test of r²SCAN near 300 K on 44 crystals that are bonded in three dimensions, it lay typically 13% above single crystals' measured values and 50% above polycrystals', and one in ten was off by a factor of 2."}, "notes": ["The crystal is taken as perfectly ordered, and any mixing of its elements on one kind of site, as in a solid solution, would usually lower the conductivity, and greatly if their masses differ widely.", "The conductivity is a mean over directions, for the perfect lattice as it is at 0 K, whether or not that survives to this temperature.", "The force constants were fitted to the forces in 70 randomly displaced supercells, with Born charges found by perturbation theory with r²SCAN.", "The strongest bonds set the cubic forces' share, which says little of a loosely held atom.", "The carriers' medians are weighted by the heat that each mode carries, and that of the free path needn't be the product of the other two. These medians follow whichever modes still carry the heat, so more scattering can raise them.", "The carriers' speed along a direction is only its part that way, and the figures that name no direction are of the mean.", "Branches are counted from the lowest at each wavevector.", "The phonons' mesh has 325 wavevectors, and a listed mode's share of the heat is that of all its equivalent wavevectors together. The modes nearest Γ also stand for the longer waves that the mesh misses, so their shares, and those of the lowest frequencies, depend on the mesh.", "Tunnelling between branches is in the conductivity, and is left out of the shares of the heat and of the medians.", "Wavevectors q are in the reciprocal axes of the conventional cell.", "The remaining notes are on the crystal's structure and ground state.", "The gap in r²SCAN is typically 20 to 30% too narrow, by our tests."], "structure": {"cell": {"a": 8.806, "c": 3.088}, "sites": [["Mg", "6h", 0.367, 0.0299, 0.25], ["B", "2c", "1/3", "2/3", 0.25], ["O", "6h", 0.1545, 0.6042, 0.25], ["F", "6h", 0.3, 0.2101, 0.25]], "relaxed_in": "r²SCAN", "starting_structure": "a calculated one from the Materials Project"}, "values": {"conductivity_W_per_m_K": 6.3, "conductivity_by_axis_W_per_m_K": {"a": 4.3, "b": 4.3, "c": 10}, "isotopically_pure_conductivity_W_per_m_K": 6.4, "conductivity_in_100_nm_grains_W_per_m_K": 5.4, "conductivity_by_axis_within_one_100_nm_grain_W_per_m_K": {"a": 3.6, "b": 3.6, "c": 8.9}, "frequency_below_which_heat_is_carried_in_100_nm_grains_cm-1": {"50%": 145, "90%": 330}, "percent_of_heat_by_the_lowest_three_branches_in_100_nm_grains": 48, "lattice_thermal_diffusivity_mm2_per_s": 1.8, "isochoric_heat_capacity_MJ_per_m3_K": 3.56, "heat_carriers": {"median_free_path_nm": 9.3, "median_speed_km_per_s": 3.9, "median_lifetime_ps": 2.4, "percent_of_heat_capacity_that_carries_half_the_heat": 2.0}, "heat_carriers_along_the_best_direction": {"median_speed_km_per_s": 3.0, "median_lifetime_ps": 2.3, "percent_of_heat_capacity_that_carries_half_the_heat": 2.6}, "heat_carriers_along_the_worst_direction": {"median_speed_km_per_s": 2.9, "median_lifetime_ps": 3.8, "percent_of_heat_capacity_that_carries_half_the_heat": 0.44}, "frequency_below_which_heat_is_carried_cm-1": {"50%": 135, "90%": 319}, "percent_of_heat_by_frequency_cm-1": {"0 to 50": 9, "50 to 100": 30, "100 to 150": 19, "150 to 200": 11, "200 to 250": 8, "250 to 300": 10, "300 to 350": 6, "350 to 400": 2, "over 400": 4}, "percent_of_heat_by_branch": {"1": 19, "2": 19, "3": 16, "4": 5, "5": 4, "6": 5, "7 to 60": 32}, "modes_that_carry_the_most_heat": [{"branch": 3, "at": "q = (1/5, 0, 1/13)", "equivalent_wavevectors": 12, "frequency_cm-1": 93, "speed_km_per_s": 7.2, "lifetime_ps": 4.7, "percent_of_heat": 5.1}, {"branch": 3, "at": "q = (1/5, 0, 0)", "equivalent_wavevectors": 6, "frequency_cm-1": 77, "speed_km_per_s": 8.4, "lifetime_ps": 5.4, "percent_of_heat": 4.6}, {"branch": 1, "at": "q = (1/5, 0, 0)", "equivalent_wavevectors": 6, "frequency_cm-1": 35, "speed_km_per_s": 3.9, "lifetime_ps": 22, "percent_of_heat": 4.1}, {"branch": 2, "at": "q = (1/5, 0, 1/13)", "equivalent_wavevectors": 12, "frequency_cm-1": 61, "speed_km_per_s": 4.9, "lifetime_ps": 7.3, "percent_of_heat": 3.7}, {"branch": 1, "at": "q = (1/5, 0, 1/13)", "equivalent_wavevectors": 12, "frequency_cm-1": 54, "speed_km_per_s": 4.2, "lifetime_ps": 7.0, "percent_of_heat": 2.6}, {"branch": 3, "at": "q = (0, 0, 1/13)", "equivalent_wavevectors": 2, "frequency_cm-1": 67, "speed_km_per_s": 7.9, "lifetime_ps": 9.2, "percent_of_heat": 2.4}, {"branch": 2, "at": "q = (1/5, 0, 0)", "equivalent_wavevectors": 6, "frequency_cm-1": 43, "speed_km_per_s": 4.2, "lifetime_ps": 8.5, "percent_of_heat": 1.9}, {"branch": 4, "at": "q = (1/5, 0, 2/13)", "equivalent_wavevectors": 12, "frequency_cm-1": 141, "speed_km_per_s": 6.6, "lifetime_ps": 2.3, "percent_of_heat": 1.7}], "heat_capacity_weighted_anharmonic_linewidth_percent_of_frequency": 2.4, "cubic_forces_at_classical_thermal_displacements_percent_of_harmonic": 21, "four_phonon_percent_of_heat_carrying_phonons_scattering": 11, "tunnelling_percent_of_conductivity": 13}, "ground_state": {"method": "r²SCAN", "program": "dft", "energy_above_hull_meV_per_atom": 0, "magnetic_order": "none"}, "notes_on_the_results": {"notes": ["The conductivity would be 13% higher without four-phonon scattering, and 1% lower in the relaxation-time approximation.", "Our own correction for the longest sound waves, which phono3py's mesh samples poorly, gives 10% of the conductivity.", "The grains' walls are taken to scatter every phonon. The conductivity in grains includes 0.84 W/(m K) of tunnelling, which was calculated again with the walls' scattering added to the modes' widths. The values by axis within one grain include tunnelling.", "Tunnelling isn't calculated again for the mean values without four-phonon scattering and with one isotope of each element, but is held at 0.84 W/(m K).", "By the fitted force constants, the lowest optical mode at Γ is 133 cm⁻¹, moving the atoms mostly perpendicular to c, with 53% of its kinetic energy on Mg, 24% on O and 23% on F; and the lowest mode of the waves that double the cell, at M, is 70 cm⁻¹, moving the atoms mostly perpendicular to c, with 41% of its kinetic energy on Mg, 30% on F and 25% on O. A mode can be low because its atoms are heavy, so these shares needn't show which atom is held most loosely.", "A separate calculation of its harmonic spectrum, by frozen waves, found no imaginary mode at its own wavevectors."]}, "run_times": {"this_property": ["Drawing of randomly displaced supercells: 2 s on 4 vCPUs (AMD EPYC).", "r²SCAN single point, 74 runs: from 6 s (60 atoms, 2×2×2 k-mesh) to 20 s (100 atoms, 2×2×2 k-mesh) on 16 vCPUs (AMD EPYC), summing to 13 min.", "r²SCAN DFPT permittivity and Born charges with their ground state (20 atoms, 72 k-points, further k-points of its own for the field's response): 13 s on 16 vCPUs (AMD EPYC).", "phono3py and FourPhonon, phonon Boltzmann transport with three-phonon scattering and randomly sampled four-phonon processes, after a fit of force constants to given forces (20 atoms, 325 three-phonon q-points): 3.1 min on 16 vCPUs (AMD EPYC).", "Together these used 4.4 vCPU-hours."]}}